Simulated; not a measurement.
{"formula": "Ac2CdTcO6", "space_group": "C2/m", "property": "refractive index and optical absorption", "method": {"name": "r²SCAN by independent particles, moved to HSE06's gap, without excitons, local fields, phonons or spin–orbit coupling", "program": "dft", "known_error": "We have no test on magnets, and in our tests on 54 other crystals with direct gaps over 1.2 eV, it missed the refractive index measured below the gap by 3% on average."}, "notes": ["In a magnet one shift for all transitions is crude, and those within an ion's own shell, which colour many such crystals, are missing.", "Spin–orbit coupling, which is left out, may change the gap and this spectrum.", "The onsets share the error of HSE06's gap. In our one test on a magnet of a 4d or 5d metal HSE06's gap was about 2 eV wider than the measured one, and in 44 magnetic insulators of 3d metals it missed by 0.7 eV on average.", "The remaining notes are on the crystal's structure and ground state.", "r²SCAN can choose the wrong magnetic order, or give one to a crystal that really has none."], "caution": "The crystal's structure or ground state is in some doubt; see the notes after the results.", "structure": {"cell": {"a": 10.115, "b": 5.796, "c": 5.943, "beta": 124.59}, "sites": [["Cd", "2a", 0, 0, 0], ["Ac", "4i", 0.2479, 0, 0.7349], ["Tc", "2d", 0, 0.5, 0.5], ["O", "4i", 0.2683, 0, 0.1706], ["O", "8j", 0.0585, 0.2596, 0.3254]], "relaxed_in": "r²SCAN", "starting_structure": "a calculated one from the Alexandria database"}, "values": {"refractive_index_at_long_wavelengths": 2.15, "electronic_permittivity": 4.63, "refractive_index_at_589_nm": 2.21, "refractive_index_at_589_nm_by_polarisation": {"at 39° from b": 2.2, "at 41° from a": 2.2, "at 17° from c": 2.23}, "birefringence_at_long_wavelengths": 0.031, "birefringence_at_589_nm": 0.032, "abbe_number": 28, "onset_of_direct_absorption_at_1_per_μm_eV": 3.46, "onset_above_band_gap_eV": 0.12, "onset_of_direct_absorption_at_10_per_μm_eV": 3.69, "direct_absorption_at_589_nm_per_μm": 0, "efficiency_of_an_ideal_solar_cell_0.5_μm_thick_by_direct_absorption_percent": 1.4}, "ground_state": {"method": "r²SCAN", "program": "dft", "energy_above_hull_meV_per_atom": 0, "magnetic_order": "antiferromagnetic"}, "notes_on_the_results": {"notes": ["Every transition is moved up by 1.27 eV, which makes the least direct gap 3.40 eV, as in HSE06. The band gap in HSE06 is 3.34 eV, and without phonons nothing is absorbed between the two.", "The transition across r²SCAN's least direct gap is forbidden or nearly so: its Kane energy 2|p|²/m is under 0.01 eV. The first transition at that point whose mean Kane energy is 1 eV or more lies 2.50 eV higher.", "Some polarisation reaches 1 per μm at 3.43 eV, and at 3.56 eV all of them do, a spread of 0.13 eV. The first polarisation lies at 46° from c and the last at 7° from a, 87° apart.", "Up to 10 eV, the mean ε₂, smoothed by 0.1 eV, has peaks of 1.1 at 3.7 eV, 5.3 at 6.7 eV and 5.5 at 7.4 eV.", "The remaining notes are on the crystal's structure and ground state.", "Without a U, the gap in r²SCAN of a compound with moments on an open d shell can be several times too narrow."]}, "run_times": {"this_property": ["HSE06 single point with band energies (20 atoms, 24 k-points, bands at 6 k-points, spin-polarised): 59 s on 32 vCPUs (Intel Xeon).", "r²SCAN single point with independent-particle optics, 2 runs (20 atoms, 150 k-points, spin-polarised): 57 s (1 k-point for the optics, 87 empty bands) and 83 min (120 empty bands, k·p interpolation between the k-points) on 16 vCPUs (Intel Xeon).", "Together these used 23 vCPU-hours."]}}